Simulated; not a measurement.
{"formula": "BaCu2Sb2", "space_group": "P4/nmm", "property": "electric field gradients and quadrupole couplings", "method": {"name": "r²SCAN", "program": "dft", "known_error": "In our tests on 74 crystals, 83 quadrupole couplings of various elements lay typically 10% from the measured ones, and within 25% four times in five, though small ones can be far off."}, "notes": ["The gradients are for atoms at rest. Vzz is the tensor's principal value of largest size. A coupling is the size of eQVzz/h, for the isotope's tabulated quadrupole moment Q (Stone, IAEA, INDC(NDS)-0833, 2021). A site's number counts its element's sites in the structure's order.", "Spin–orbit coupling is left out, which can move the gradients at and beside Sb. In our tests it moved some heavy elements' by next to nothing, and Bi's in Bi₂Se₃ by over half."], "caution": "Some of these results are doubtful; see the notes after them.", "structure": {"origin_choice": 2, "cell": {"a": 4.695, "c": 10.714}, "sites": [["Ba", "2c", 0.25, 0.25, 0.239], ["Cu", "2a", 0.75, 0.25, 0], ["Cu", "2c", 0.25, 0.25, 0.6265], ["Sb", "2b", 0.75, 0.25, 0.5], ["Sb", "2c", 0.25, 0.25, 0.8745]], "relaxed_in": "r²SCAN", "starting_structure": "a calculated one from the Materials Project"}, "values": {"sites": {"Ba": {"Vzz_1e21_V_per_m2": 2.72, "asymmetry": 0.0, "isotope": "137Ba", "quadrupole_coupling_size_MHz": 15.5, "highest_NQR_line_MHz": 7.76}, "Cu1": {"Vzz_1e21_V_per_m2": 0.04}, "Cu2": {"Vzz_1e21_V_per_m2": -1.91, "asymmetry": 0.0, "Vzz_axis": "along c (towards a neighbouring Sb)", "isotope": "63Cu", "quadrupole_coupling_size_MHz": 10.1, "highest_NQR_line_MHz": 5.07}, "Sb1": {"Vzz_1e21_V_per_m2": -30.7, "asymmetry": 0.0, "isotope": "121Sb", "quadrupole_coupling_size_MHz": 404, "highest_NQR_line_MHz": 121}, "Sb2": {"Vzz_1e21_V_per_m2": 2.96, "asymmetry": 0.0, "isotope": "121Sb", "quadrupole_coupling_size_MHz": 38.8, "highest_NQR_line_MHz": 11.6}}}, "ground_state": {"method": "r²SCAN", "program": "dft", "energy_above_hull_meV_per_atom": 0, "magnetic_order": "none"}, "notes_on_the_results": {"notes": ["At Cu1, a coarser mesh of k-points changes the gradient by 36%.", "By Löwdin's projections, Cu1's d orbitals hold 9.78 electrons, and dxy + dx²−y² − (dxz + dyz)/2 − dz² is 0.00, with z along the axis of Vzz; Cu2's d orbitals hold 9.75 electrons, and dxy + dx²−y² − (dxz + dyz)/2 − dz² is −0.02, with z along the axis of Vzz. These counts move charge from anions to cations, so they compare only between sites with like neighbours, and to about 0.03 electron. A positive imbalance makes Vzz more positive, but uneven p orbitals, which aren't counted, often outweigh it.", "At Ba, Sb1 and Sb2, a coarser mesh of k-points may change the gradient by up to a quarter, or by 0.04 × 10²¹ V/m² where it is small.", "At Cu1 the asymmetry comes out as 0.00, with Vzz along c, and 63Cu's coupling and highest NQR line as 0.186 and 0.093 MHz. Only Vzz is given as a value, and it shows only that the gradient is near zero, since in a metal so small a one may be mostly the k-mesh's noise."]}, "run_times": {"this_property": ["r²SCAN single point with electric field gradients (10 atoms, 1,620 k-points): 31 s on 16 vCPUs (Intel Xeon).", "r²SCAN single point with electric field gradients (10 atoms, 768 k-points): 54 s on 4 vCPUs (Intel Xeon).", "r²SCAN single point (10 atoms, 384 k-points): 33 s on 4 vCPUs (Intel Xeon).", "Together these used 14 vCPU-minutes."]}}